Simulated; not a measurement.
{"formula": "K6RhF12", "space_group": "P-1", "property": "Bader charges", "method": {"name": "r²SCAN, with Bader's analysis of the density", "program": "our DFT code", "known_error": "In our tests on over 100 crystals, our DFT code's and VASP's mean charges of an element differed by 0.01 e in the median, and by about 0.3 e at most, in perchlorates, where our DFT code's match a calculation with all the electrons."}, "notes": ["Sites are numbered by element in the order of the structure's list, and are given only where an element's atoms differ by 0.05 e or more.", "A Bader charge is not an oxidation state: in a salt it's usually smaller, and in an alloy it also counts how the atoms share the space.", "Our own script averages the atoms' charges, and gives any maximum of the density on a bond between two like atoms of a non-metal or metalloid to those atoms.", "The remaining notes are on the crystal's structure and ground state.", "r²SCAN can choose the wrong magnetic order, or give one to a crystal that really has none."], "caution": "The crystal's structure or ground state is in some doubt; see the notes after the results.", "structure": {"cell": {"a": 7.182, "b": 7.206, "c": 7.213, "alpha": 101.11, "beta": 93.07, "gamma": 105.15}, "sites": [["K", "2i", 0.1198, 0.536, 0.2776], ["K", "2i", 0.2694, 0.1714, 0.6415], ["K", "2i", 0.4724, 0.7472, 0.8072], ["Rh", "1a", 0, 0, 0], ["F", "2i", 0.041, 0.2508, 0.9362], ["F", "2i", 0.1125, 0.1234, 0.2539], ["F", "2i", 0.2079, 0.4839, 0.5994], ["F", "2i", 0.2564, 0.9872, 0.9299], ["F", "2i", 0.4021, 0.8702, 0.4864], ["F", "2i", 0.446, 0.5724, 0.1036]], "relaxed_in": "r²SCAN", "starting_structure": "a calculated one from the Alexandria database"}, "values": {"mean_charges_e": {"K": 0.9, "Rh": 2.01, "F": -0.62}, "charges_of_unlike_sites_e": {"F1": -0.63, "F2": -0.63, "F3": -0.85, "F4": -0.68, "F5": -0.47, "F6": -0.46}, "mean_basin_volumes_Å3": {"K": 19.9, "Rh": 10.5, "F": 17.0}}, "ground_state": {"method": "r²SCAN", "program": "our DFT code", "energy_above_hull_meV_per_atom": 37, "magnetic_order": "ferromagnetic", "kind_of_order_is_decided_in_this_method": false}, "notes_on_the_results": {"notes": ["The basins leave out 5% of the cell, where the density is under 0.001 electrons per bohr³.", "The remaining notes are on the crystal's structure and ground state.", "The crystal's relaxation moved far from the starting structure.", "The crystal's relaxation began in space group R-3 with 19 atoms in the primitive cell, and didn't keep that symmetry.", "The magnetic order is undecided, since the lowest states are too close to rank with confidence.", "Without a U, the gap in r²SCAN of a compound with moments on an open d shell can be several times too narrow.", "The ground state leaves out spin–orbit coupling, which is strong on Rh, and can change or remove the moments, and with them the order and any gap."]}, "run_times": {"this_property": ["Our DFT code, r²SCAN single point with Bader charges (19 atoms, 120 k-points, spin-polarised): 54 s on 16 vCPUs (Intel Xeon)."]}}